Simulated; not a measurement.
{"formula": "Ta4AlC3", "space_group": "P6_3/mmc", "property": "the optical frequencies, with the atoms that move in each", "method": {"name": "lattice dynamics at Γ, starting from the crystal as relaxed in MS2", "program": "VASP 6.6.1", "run_in": "MS2", "as_run": ["VASP calculated the vibrations at Γ from displacements in MS2, for the relaxed crystal."], "in_general": "The harmonic frequencies at the zone centre of the primitive cell are calculated in the ground state's own method and magnetic order, for a metal or an insulator. They leave out the longitudinal shift, anharmonicity and the rest of the zone, so they can't show that a crystal is stable. Against 15 or more crystals' measurements, r²SCAN's and HSE06's highest frequency was typically 2 or 3% off, more if soft. Our DFT code gives the force constants, or VASP the forces on displaced atoms, from which our own scripts take them. The scripts impose the crystal's symmetry and the acoustic sum rule, and find the modes.", "caveats": ["Two forms have this group. This is β, with some Ta in trigonal prisms of C, and α is calculated apart."]}, "notes": ["VASP calculated the vibrations at Γ from displacements in MS2, for the relaxed crystal."], "values": {"lowest_optical_vibration_at_Γ_in_cm⁻¹": 42, "highest_vibration_at_Γ_without_the_longitudinal_shift_in_cm⁻¹": 728}, "structure": {"cell": {"a": 3.074, "c": 24.555}, "sites": [["Ta", "4f", "1/3", "2/3", 0.0548], ["Ta", "4f", "1/3", "2/3", 0.6594], ["Al", "2c", "1/3", "2/3", 0.25], ["C", "2a", 0, 0, 0], ["C", "4e", 0, 0, 0.1102]], "relaxed_in": "MS2", "starting_structure": "a calculated one from the Materials Project"}, "notes_on_the_results": {"notes": ["Optical vibrations at Γ in cm⁻¹, each with the element that has the largest share of its kinetic energy: 42 (×2, 95% Ta), 47 (×2, 92% Ta), 63 (95% Ta), 72 (×2, 97% Ta), 97 (92% Ta), 98 (×2, 95% Ta), 106 (×2, 99% Ta), 127 (×2, 98% Ta), 129 (98% Ta), 131 (×2, 100% Ta), 165 (96% Ta), 182 (99% Ta), 185 (×2, 93% Al), 185 (×2, 93% Al), 205 (99% Ta), 210 (100% Ta), 346 (93% Al), 348 (93% Al), 572 (95% C), 576 (×2, 96% C), 576 (×2, 96% C), 577 (95% C), 642 (×2, 98% C), 642 (×2, 98% C), 654 (×2, 97% C), 655 (×2, 97% C), 666 (98% C), 667 (98% C), 728 (99% C), 728 (99% C).", "Each element's frequency in cm⁻¹, if one of its atoms moved in every primitive cell, all in step, with the other atoms held, as a root mean square over sites and directions: Ta 148, Al 244 and C 628. That leaves out the forces between an atom and its own copies, the nearest 3.1 Å away, so an atom that moved alone could be far faster. The root mean square of all the frequencies at Γ, with the three acoustic ones as zero, is 408 cm⁻¹."]}, "run_times": {"this_calculation": ["VASP, MS2 forces in one displaced cell for Γ phonons, 9 runs (16 atoms, 512 k-points): 36 min to 2.9 h each on 16 vCPUs, summing to 18 h."]}}